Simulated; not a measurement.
{"formula": "SrMgAu", "space_group": "P4/nmm", "property": "Bader charges", "method": {"name": "r²SCAN, with Bader's analysis of the density", "program": "our DFT code", "known_error": "In our tests on over 100 crystals, our DFT code's and VASP's mean charges of an element differed by 0.01 e in the median, and by about 0.3 e at most, in perchlorates, where our DFT code's match a calculation with all the electrons."}, "notes": ["A Bader charge is not an oxidation state: in a salt it's usually smaller, and in an alloy it also counts how the atoms share the space.", "Our own script averages the atoms' charges, and gives any maximum of the density on a bond between two like atoms of a non-metal or metalloid to those atoms.", "Electrons between the atoms, as in an electride, count as an atom's unless the density has a maximum there.", "The values leave out spin–orbit coupling."], "values": {"mean_charges_e": {"Sr": 1.31, "Mg": 1.39, "Au": -2.7}, "mean_basin_volumes_Å3": {"Sr": 22.4, "Mg": 8.4, "Au": 49.6}}, "structure": {"origin_choice": 2, "cell": {"a": 4.519, "c": 7.871}, "sites": [["Sr", "2c", 0.25, 0.25, 0.348], ["Mg", "2a", 0.75, 0.25, 0], ["Au", "2c", 0.25, 0.25, 0.7867]], "relaxed_in": "r²SCAN", "starting_structure": "a calculated one from the Alexandria database"}, "ground_state": {"method": "r²SCAN", "program": "our DFT code", "energy_above_hull_meV_per_atom": 0, "magnetic_order": "none"}, "run_times": {"this_property": ["Our DFT code, r²SCAN single point with Bader charges (6 atoms, 576 k-points): 16 s on 4 vCPUs (AMD EPYC)."]}}